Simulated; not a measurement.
{"material": "amorphous Si₀.₆Zn₀.₄O₀.₉₇N₀.₄₂ on GaN", "family": "amorphous insulators on GaN and silicon carbide", "design": {"channel": "GaN", "host": "Si", "guest": "Zn", "share": 0.4, "nitrogen": 0.3}, "what": "one cell of amorphous Si₀.₆Zn₀.₄O₀.₉₇N₀.₄₂", "formula": "Zn21N22O52Si32", "method": "Quenched from the melt with the learned potential PET-MAD, which also gave the vibrations, and relaxed with its cell in r²SCAN (our DFT code). The gap with vibrations is from one snapshot, so its difference from the gap at rest is noisy. A gap is at Γ. It passes over one filled level for every 20 anions, and up to as many empty ones that are spread over fewer than ten atoms. The optical permittivity is from r²SCAN in VASP.", "check_against_measurements": {"summary": "Barriers for holes were compared with 18 photoemission values from three groups, mostly of simple oxides on GaN. A change of insulator within one group's values was 0.63 eV off, against 1.03 eV for predicting no change, but among the metal oxides alone it was hardly better than predicting no change. Barriers for electrons failed the same check (1.6 eV off, no better than no change), and oxynitrides, the interface's own dipole and the other properties are unchecked.", "properties": {"barrier for holes": {"bar": "missed, with an error in a change of 0.63 eV, where 0.5 was allowed and predicting no change gives 1.03", "least_change_taken_as_resolved": "0.65 eV"}}, "failed": {"barrier for electrons": "an error in a change of 1.63 eV, against a bar of 0.50 and 1.60 for predicting no change"}}, "known_limit": "Against 12 measured cases on GaN and SiC, ten of this method's conduction edges were within about 0.8 eV, as often high as low. MgO's was about 3 eV too low, and that of an oxide of Al and Ti 1.5 eV too high. So a change in the barrier for electrons between insulators was no better than predicting none.", "caveats": ["By our own rule, a cell is partly crystallised if its cations' strongest Bragg peak is over half a perfect crystal's. Glassy ones have 0.15 to 0.4 of it, and some lie between.", "The hybrid's gaps of these glasses can miss those of real films by about 2 eV either way. Silica's is 9.9 eV against a measured 8.9 (Afanas'ev and Stesmans, 2000), and MgO's barriers on GaN are 2.3 eV for holes and 0.1 for electrons, against a measured 1.2 and 2.8 (Supardan and colleagues, 2019)."], "quench_ps": 14.4, "partly_crystallised": false, "density_g_cm3": 3.31, "optical_permittivity_zz": 2.948, "gap_ev": {"r2scan": 2.982, "hse06": 4.074, "dielectric_dependent_pbe0": 5.636, "dielectric_dependent_pbe0_with_vibrations": 5.542}, "cations": {"Si": {"anions_around": 4.0, "median_bond_angstrom": 1.671}, "Zn": {"anions_around": 3.619, "median_bond_angstrom": 1.983}}, "largest_force_left_ev_angstrom": 0.042, "structure_from_learned_potential": {"lattice_angstrom": [[12.018, 0.0, 0.0], [0.0, 12.018, 0.0], [0.0, 0.0, 12.018]], "sites_fractional": [["Si", 0.5221, 0.2816, 0.2453], ["Zn", 0.8234, 0.236, 0.977], ["Zn", 0.498, 0.7491, 0.7341], ["O", 0.2576, 0.4577, 0.0634], ["O", 0.4517, 0.3553, 0.1573], ["O", 0.979, 0.7083, 0.1443], ["Si", 0.1511, 0.5013, 0.6667], ["O", 0.1818, 0.6317, 0.1531], ["N", 0.3635, 0.7274, 0.6318], ["O", 0.4251, 0.7, 0.3249], ["Zn", 0.7813, 0.0564, 0.3592], ["Zn", 0.1034, 0.428, 0.1239], ["O", 0.5119, 0.8581, 0.4556], ["N", 0.5721, 0.7852, 0.1691], ["Si", 0.2663, 0.5919, 0.0535], ["Zn", 0.7167, 0.7651, 0.6633], ["Si", 0.9436, 0.5982, 0.6825], ["O", 0.9684, 0.1746, 0.9761], ["Zn", 0.4647, 0.6974, 0.492], ["O", 0.7115, 0.868, 0.541], ["Zn", 0.8851, 0.6821, 0.2927], ["Si", 0.1469, 0.8747, 0.3809], ["N", 0.1887, 0.8767, 0.0136], ["Si", 0.9812, 0.3648, 0.6048], ["N", 0.0394, 0.4226, 0.2708], ["N", 0.8071, 0.5444, 0.2802], ["O", 0.3919, 0.637, 0.0758], ["O", 0.897, 0.0733, 0.7158], ["Zn", 0.1467, 0.1725, 0.707], ["N", 0.6864, 0.9295, 0.3261], ["N", 0.8994, 0.4695, 0.655], ["Si", 0.0301, 0.8067, 0.5797], ["N", 0.6525, 0.7031, 0.3729], ["Zn", 0.4218, 0.7972, 0.1098], ["O", 0.8583, 0.0846, 0.4894], ["Si", 0.3592, 0.086, 0.5945], ["O", 0.9517, 0.8791, 0.6564], ["N", 0.3505, 0.9255, 0.1815], ["O", 0.0445, 0.9643, 0.8461], ["O", 0.6498, 0.4893, 0.4551], ["O", 0.4913, 0.0835, 0.5868], ["Si", 0.9077, 0.4523, 0.3256], ["Zn", 0.4965, 0.5089, 0.1068], ["O", 0.8455, 0.3321, 0.3388], ["O", 0.3895, 0.1731, 0.0087], ["Zn", 0.346, 0.2017, 0.8489], ["Si", 0.1484, 0.1185, 0.4559], ["Si", 0.094, 0.2028, 0.9818], ["N", 0.106, 0.1982, 0.3371], ["Si", 0.0925, 0.6214, 0.889], ["Si", 0.9361, 0.956, 0.7647], ["Zn", 0.7692, 0.404, 0.7271], ["O", 0.0415, 0.5199, 0.9712], ["O", 0.2582, 0.8183, 0.4443], ["Zn", 0.402, 0.0665, 0.1253], ["O", 0.1008, 0.3713, 0.6803], ["O", 0.9029, 0.2577, 0.6259], ["O", 0.9576, 0.8976, 0.0359], ["Si", 0.2764, 0.8277, 0.584], ["O", 0.0432, 0.3383, 0.4858], ["O", 0.4559, 0.2746, 0.3644], ["Si", 0.3263, 0.24, 0.3758], ["Si", 0.883, 0.7546, 0.8647], ["O", 0.8013, 0.8165, 0.1789], ["O", 0.9368, 0.5066, 0.4461], ["O", 0.5799, 0.5599, 0.2468], ["Si", 0.586, 0.5206, 0.5729], ["Si", 0.9295, 0.1264, 0.5905], ["N", 0.023, 0.7466, 0.8938], ["Si", 0.378, 0.5885, 0.6705], ["Si", 0.6655, 0.1131, 0.1369], ["N", 0.1502, 0.2557, 0.0989], ["O", 0.6139, 0.6504, 0.6049], ["O", 0.247, 0.3585, 0.3796], ["O", 0.8493, 0.6705, 0.7601], ["Zn", 0.3961, 0.8694, 0.3323], ["O", 0.1539, 0.045, 0.1595], ["Zn", 0.574, 0.9564, 0.617], ["O", 0.6212, 0.439, 0.6756], ["Si", 0.6485, 0.8401, 0.426], ["Si", 0.2091, 0.9191, 0.1425], ["N", 0.1546, 0.5428, 0.529], ["Zn", 0.537, 0.2647, 0.9712], ["Zn", 0.9315, 0.4405, 0.9054], ["O", 0.6435, 0.3347, 0.2597], ["O", 0.317, 0.9543, 0.6015], ["Si", 0.6754, 0.8781, 0.1962], ["O", 0.1673, 0.2041, 0.8716], ["Si", 0.5492, 0.6937, 0.271], ["Si", 0.0951, 0.7074, 0.2224], ["O", 0.1537, 0.8085, 0.6349], ["Si", 0.1011, 0.3382, 0.3656], ["N", 0.0436, 0.6664, 0.3441], ["Si", 0.8907, 0.7912, 0.0819], ["O", 0.8432, 0.8795, 0.8302], ["O", 0.668, 0.1832, 0.0193], ["N", 0.0726, 0.1167, 0.5746], ["O", 0.5399, 0.1522, 0.1935], ["Si", 0.1674, 0.1664, 0.2118], ["O", 0.3068, 0.1435, 0.7062], ["O", 0.2779, 0.5065, 0.7109], ["Si", 0.6848, 0.5628, 0.3461], ["O", 0.3019, 0.1843, 0.2495], ["O", 0.8129, 0.3463, 0.118], ["O", 0.1721, 0.0049, 0.3867], ["N", 0.7672, 0.149, 0.2253], ["Zn", 0.5246, 0.4526, 0.8202], ["O", 0.0371, 0.8609, 0.4568], ["O", 0.22, 0.6332, 0.9323], ["N", 0.2893, 0.1575, 0.4841], ["Si", 0.0377, 0.5967, 0.4649], ["O", 0.457, 0.3135, 0.8467], ["O", 0.8229, 0.7246, 0.9826], ["Si", 0.7719, 0.2887, 0.2345], ["O", 0.5764, 0.4554, 0.9812], ["Zn", 0.3168, 0.3062, 0.0718], ["O", 0.4602, 0.5962, 0.7783], ["N", 0.4398, 0.5289, 0.5517], ["Zn", 0.7243, 0.4276, 0.0095], ["O", 0.6591, 0.9813, 0.1078], ["N", 0.8029, 0.3674, 0.8794], ["Zn", 0.2999, 0.488, 0.475], ["Si", 0.068, 0.8754, 0.9507], ["N", 0.9737, 0.6779, 0.568], ["O", 0.6025, 0.8576, 0.7382], ["N", 0.0699, 0.5816, 0.754], ["N", 0.1458, 0.8375, 0.245]]}, "structure_after_r2scan": {"lattice_angstrom": [[11.857, 0.228, -0.141], [0.228, 12.282, 0.242], [-0.141, 0.242, 11.764]], "sites_fractional": [["Si", 0.526, 0.2793, 0.2565], ["Zn", 0.8383, 0.2359, 0.9849], ["Zn", 0.4842, 0.7447, 0.747], ["O", 0.2628, 0.4707, 0.0716], ["O", 0.4457, 0.3604, 0.1767], ["O", 0.9841, 0.7164, 0.1319], ["Si", 0.1551, 0.5034, 0.6722], ["O", 0.196, 0.6522, 0.1564], ["N", 0.3596, 0.7219, 0.6318], ["O", 0.4246, 0.7072, 0.3169], ["Zn", 0.7777, 0.0501, 0.365], ["Zn", 0.1035, 0.4311, 0.1195], ["O", 0.5081, 0.8539, 0.452], ["N", 0.5712, 0.7983, 0.1623], ["Si", 0.2722, 0.6014, 0.0564], ["Zn", 0.706, 0.7421, 0.6668], ["Si", 0.9424, 0.6009, 0.6782], ["O", 0.9742, 0.1547, 0.9979], ["Zn", 0.4629, 0.6958, 0.489], ["O", 0.7063, 0.8563, 0.5489], ["Zn", 0.8847, 0.683, 0.2848], ["Si", 0.1391, 0.884, 0.3732], ["N", 0.1856, 0.8902, 0.0008], ["Si", 0.9897, 0.3697, 0.6126], ["N", 0.0446, 0.4272, 0.2714], ["N", 0.8092, 0.548, 0.2718], ["O", 0.3999, 0.6435, 0.0707], ["O", 0.8779, 0.0769, 0.7078], ["Zn", 0.1403, 0.1034, 0.7378], ["N", 0.6879, 0.9274, 0.3285], ["N", 0.9024, 0.4745, 0.6554], ["Si", 0.0187, 0.809, 0.5681], ["N", 0.6555, 0.7045, 0.3688], ["Zn", 0.417, 0.805, 0.0989], ["O", 0.8523, 0.1121, 0.4835], ["Si", 0.3589, 0.0688, 0.6075], ["O", 0.9372, 0.8851, 0.6376], ["N", 0.3469, 0.9341, 0.1745], ["O", 0.0388, 0.9648, 0.8229], ["O", 0.6518, 0.4892, 0.4492], ["O", 0.4926, 0.0665, 0.6012], ["Si", 0.9111, 0.455, 0.3234], ["Zn", 0.4979, 0.5034, 0.1091], ["O", 0.8532, 0.3369, 0.3453], ["O", 0.3934, 0.1859, 0.016], ["Zn", 0.3381, 0.1998, 0.8512], ["Si", 0.1467, 0.116, 0.4635], ["Si", 0.1037, 0.1727, 0.0079], ["N", 0.1065, 0.2025, 0.3422], ["Si", 0.0917, 0.6275, 0.8876], ["Si", 0.9209, 0.9571, 0.7464], ["Zn", 0.7763, 0.3963, 0.7234], ["O", 0.0406, 0.5297, 0.9736], ["O", 0.2516, 0.8211, 0.4393], ["Zn", 0.4077, 0.0736, 0.132], ["O", 0.107, 0.3797, 0.692], ["O", 0.911, 0.2656, 0.6347], ["O", 0.9512, 0.9036, 0.021], ["Si", 0.2695, 0.8232, 0.5821], ["O", 0.052, 0.339, 0.4939], ["O", 0.4636, 0.2583, 0.3787], ["Si", 0.3322, 0.2295, 0.3877], ["Si", 0.8783, 0.7596, 0.8568], ["O", 0.8029, 0.8229, 0.1754], ["O", 0.943, 0.5116, 0.4428], ["O", 0.5814, 0.5706, 0.2389], ["Si", 0.5859, 0.5142, 0.5677], ["Si", 0.926, 0.1387, 0.5903], ["N", 0.0209, 0.7532, 0.8852], ["Si", 0.3794, 0.5844, 0.6699], ["Si", 0.6724, 0.1205, 0.1388], ["N", 0.1526, 0.2672, 0.1017], ["O", 0.6103, 0.6399, 0.5978], ["O", 0.2531, 0.3496, 0.3863], ["O", 0.847, 0.6724, 0.7571], ["Zn", 0.3927, 0.8713, 0.3272], ["O", 0.1535, 0.0683, 0.1339], ["Zn", 0.5804, 0.9418, 0.6297], ["O", 0.6231, 0.4293, 0.6725], ["Si", 0.6464, 0.8358, 0.4269], ["Si", 0.2057, 0.9311, 0.1307], ["N", 0.158, 0.5444, 0.5307], ["Zn", 0.5362, 0.2609, 0.9631], ["Zn", 0.9381, 0.4445, 0.9036], ["O", 0.6473, 0.331, 0.2691], ["O", 0.3139, 0.9426, 0.6039], ["Si", 0.6747, 0.8854, 0.1941], ["O", 0.1713, 0.1648, 0.8916], ["Si", 0.5496, 0.7014, 0.2629], ["Si", 0.0981, 0.7212, 0.217], ["O", 0.1437, 0.8101, 0.629], ["Si", 0.1053, 0.339, 0.3702], ["N", 0.0471, 0.6744, 0.3387], ["Si", 0.888, 0.7998, 0.0735], ["O", 0.834, 0.8823, 0.8171], ["O", 0.675, 0.1904, 0.018], ["N", 0.0694, 0.1076, 0.583], ["O", 0.5458, 0.1571, 0.1982], ["Si", 0.171, 0.1765, 0.2172], ["O", 0.3053, 0.1103, 0.7249], ["O", 0.2835, 0.5051, 0.7193], ["Si", 0.6884, 0.5668, 0.3413], ["O", 0.3063, 0.1751, 0.2602], ["O", 0.8174, 0.3452, 0.1237], ["O", 0.1648, 0.0102, 0.3835], ["N", 0.7753, 0.1506, 0.2306], ["Zn", 0.5206, 0.4399, 0.8152], ["O", 0.0253, 0.8664, 0.4423], ["O", 0.2203, 0.6421, 0.9313], ["N", 0.2895, 0.1462, 0.4949], ["Si", 0.0399, 0.6012, 0.461], ["O", 0.4507, 0.3048, 0.8305], ["O", 0.8181, 0.7343, 0.9768], ["Si", 0.779, 0.2872, 0.243], ["O", 0.5679, 0.4366, 0.9827], ["Zn", 0.3179, 0.3164, 0.0774], ["O", 0.466, 0.5885, 0.7791], ["N", 0.4375, 0.5271, 0.5483], ["Zn", 0.7229, 0.4182, 0.0054], ["O", 0.6611, 0.9933, 0.1081], ["N", 0.8136, 0.366, 0.8816], ["Zn", 0.2995, 0.4804, 0.4751], ["Si", 0.0625, 0.8793, 0.9375], ["N", 0.9683, 0.682, 0.5599], ["O", 0.6006, 0.8348, 0.7523], ["N", 0.071, 0.5866, 0.7527], ["N", 0.1365, 0.8542, 0.2341]]}, "run_times": ["r²SCAN and HSE06 on the channel's crystal in our DFT code (4 atoms): 11 s on 16 vCPUs (Intel Xeon).", "melt, quench and vibrations of the glass with PET-MAD, 6 runs (127 atoms): 2,992 to 5,861 s each on 4 vCPUs (AMD EPYC).", "r²SCAN relaxation of the glass in our DFT code, 6 runs (127 atoms): 244 to 773 s each on 16 vCPUs (AMD EPYC, Intel Xeon).", "levels of the glass in our DFT code, once with HSE06 and twice with dielectric-dependent PBE0, 6 runs (127 atoms): 293 to 656 s each on 16 vCPUs (AMD EPYC, Intel Xeon).", "melt and quench of the insulator on the channel with PET-MAD, 10 runs (312 atoms): 905 to 1,688 s each on 16 vCPUs (AMD EPYC, Intel Xeon).", "r²SCAN relaxation of the stack in our DFT code, 10 runs (402 atoms): 441 to 1,373 s each on 16 vCPUs (AMD EPYC, Intel Xeon)."]}